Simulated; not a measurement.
{"title": "Diffusion of V through PtAl₂, by Al vacancies", "series": ["Guests in PtAl₂, on the Al site", "V in intermetallic compounds, on a host atom's site"], "method": "Plane-wave PAW DFT in our DFT code, in a neutral periodic cell of the ideal crystal, of fixed size, at 0 K, with no zero-point energy or spin–orbit coupling. The learned potential PET-OMat-S 1.0 proposed starting structures, and gives none of the values. r²SCAN relaxed them with quicker settings: a 2×2×2 k-mesh, a smearing of 0.2 eV, coarser grids, larger cores for a host's late metals, and plane waves that fade out around 390 eV. r²SCAN's energies are single points at those structures, on a 6×6×6 mesh (interpolated from a coarser one) with that cutoff at 570 eV and a search for lower electronic and magnetic states, and are extrapolated from a smearing of 0.1 eV to none. PBEsol, RPBE and optB86b-vdW gave single points on the coarse mesh, with spin only where r²SCAN has moments and with those structures stretched to each one's own lattice, and take r²SCAN's correction for the mesh.", "search": "The potential found 15 forms and tried 72 paths between them. r²SCAN then made 15 relaxations, screened the saddles that could matter by single points, and made 7 climbing-image elastic bands, from bent starts. No saddle's vibrations were calculated. The search allows one vacancy, within 5.4 Å of the guest, and at most one host atom on a wrong site, so it leaves out clusters of vacancies. This is diffusion through the perfect lattice, while in a real film grain boundaries are often much faster.", "definitions": "The migration barrier is the highest saddle of the lowest path found on which the guest can travel without end, over the defect's lowest form. The pair has to travel as a whole, so the vacancy must also get round the guest, or leave it and come back. A binding energy is positive where the two attract. The activation energies are the highest saddle over the lone guest on its site, with and without the cost of making the vacancy, and hold at low temperature while few guests are paired. But where a vacancy costs less than the binding energy, most guests on these sites are paired in equilibrium, so the one with equilibrium vacancies counts from the pair, and equals the migration barrier. Clusters aren't allowed for. A guest that prefers another sort of site has to pay that difference too. A removed host atom goes to a reservoir at either of two limits. Each is where the host meets that pure element (face-centred cubic Pt; face-centred cubic Al) or, if that comes first, where the other element's vacancies cost nothing. Each method has its own limits, which are named as in r²SCAN. These are outer bounds, which ignore antisites, the host's other compounds and any that the guest would form. A relaxation volume is by how much the defect would swell a free crystal, and directions are on the conventional cell's three axes.", "known_errors": "Against measurements, the main method's activation energies with equilibrium vacancies, taken at a pure element's chemical potential or midway between the two and not at these records' narrower limits, were 51% off on average (2.25 eV, and at worst 101% too high, for Mo in MoSi₂) for 10 cases in TiC, ZrC, NbC, NiAl, MoSi₂, TiSi₂, CoSi₂ and TiN, and 9 were too high. That misses our mark for the values. The other functionals erred alike. The cell's size and the search's limits explain a part. The rest, which wasn't tested, is probably that real samples are off stoichiometry, and diffuse by clusters of defects or along boundaries. So diffusion in a real film may be many decades faster. The barrier wasn't checked apart from the other terms. In tests, a final mesh 1.6 times as dense moved 9 barriers by 0.01 eV on average (0.4% of their size, and 0.03 eV at most), and 21 vacancies' formation energies by 0.03 eV on average (1.4% of their size, and 0.13 eV at most). Cells of twice the size moved 14 barriers by 0.09 eV on average (3.0% of their size, and 0.39 eV at most), and 12 vacancies' formation energies by 0.07 eV on average (2.3% of their size, and 0.29 eV at most). VASP in our DFT code's place moved 7 barriers by 0.01 eV on average (0.3% of their size, and 0.02 eV at most), and 4 vacancies' formation energies by 0.01 eV on average (0.3% of their size, and 0.02 eV at most). The search can miss a lower path or form. Of 53 routes that a test searched again, twice as hard and with other potentials, 4 ended with a saddle or a resting form over 0.1 eV lower, and 2 with one that much higher, by up to 23% of the barrier. Binding energies are less sure in proportion. The denser mesh moved 7 of them by 0.03 eV on average (9% of their size, and 0.06 eV at most), and the larger cells moved 10 by 0.04 eV (10%, and 0.14 eV at most).", "host": {"name": "PtAl₂", "structure": "fluorite", "space_group": "Fm-3m (225)", "r²SCAN lattice constants, Å": [5.906, 5.906, 5.906], "r²SCAN bulk modulus, GPa": 141, "supercell": "96 sites, at least 11.81 Å from their images", "formation energy, eV per atom": {"r²SCAN": -0.97, "PBEsol": -0.87, "RPBE": -0.88, "optB86b-vdW": -0.88}, "r²SCAN mean Bader charges, e": {"Pt": -4.03, "Al": 2.02}, "r²SCAN chemical potentials, in eV from the pure elements'": {"Pt-rich": {"Pt": 0.0, "Al": -1.45}, "Al-rich": {"Pt": -2.9, "Al": 0.0}}}, "values": {"migration barrier, eV": {"r²SCAN": 1.12, "PBEsol": 1.01, "RPBE": 0.95, "optB86b-vdW": 0.97}, "vacancy's formation energy, eV": {"against pure Al": {"r²SCAN": 2.47, "PBEsol": 2.51, "RPBE": 2.12, "optB86b-vdW": 2.34}, "Pt-rich": {"r²SCAN": 1.02, "PBEsol": 1.21, "RPBE": 0.8, "optB86b-vdW": 1.01}, "Al-rich": {"r²SCAN": 2.47, "PBEsol": 2.51, "RPBE": 2.12, "optB86b-vdW": 2.34}}, "activation energy with equilibrium vacancies, eV": {"Pt-rich": {"r²SCAN": 2.1, "PBEsol": 2.18, "RPBE": 1.73, "optB86b-vdW": 1.95}, "Al-rich": {"r²SCAN": 3.55, "PBEsol": 3.48, "RPBE": 3.05, "optB86b-vdW": 3.28}}, "binding energy of the lowest pair, eV": {"r²SCAN": 0.04, "PBEsol": 0.04, "RPBE": 0.03, "optB86b-vdW": 0.03}, "activation energy at a fixed concentration of vacancies, eV": {"r²SCAN": 1.08, "PBEsol": 0.97, "RPBE": 0.93, "optB86b-vdW": 0.94}, "r²SCAN binding energy of a pair 5.11 Å apart, eV": 0.04, "the path's highest hop that moves the guest": {"in which": "the guest moves 2.29 Å", "its top over the lowest pair, eV": {"r²SCAN": 0.95, "PBEsol": 1.01, "RPBE": 0.87, "optB86b-vdW": 0.96}}, "directions": "That barrier is for travel in all three dimensions.", "agreement": "r²SCAN, PBEsol, RPBE and optB86b-vdW put the migration barrier from 0.95 to 1.12 eV, a spread of 15% of r²SCAN's value."}, "rates": {"about": "Each is log₁₀ of a rate in s⁻¹, as ν exp(−E/kT) with that functional's energy. ν is 4.7 THz, the frequency in a sine-shaped well of the limiting hop's r²SCAN height, length and mass. That leaves out the entropy and the number of equivalent hops, which can add two or more decades, and an error of 0.1 eV is 0.75 decades at 400 °C.", "one pair's passages over the highest saddle": {"100 °C": {"r²SCAN": -2.4, "PBEsol": -1.0, "RPBE": -0.2, "optB86b-vdW": -0.5}, "400 °C": {"r²SCAN": 4.3, "PBEsol": 5.1, "RPBE": 5.5, "optB86b-vdW": 5.4}, "800 °C": {"r²SCAN": 7.4, "PBEsol": 7.9, "RPBE": 8.2, "optB86b-vdW": 8.1}}}, "the lowest form, in r²SCAN": {"form": "The guest is on a site of Al, 0.1 Å from its centre. Empty site: Al (5.0 Å from the guest).", "guest's nearest atoms' distances, Å": {"Pt": [2.54, 2.59, 2.59, 2.59], "Al": [2.92, 2.92, 2.92, 3.0, 3.0, 3.01]}, "guest's Bader charge, e": 1.18, "guest's Bader volume, Å³": 11.7, "guest's moment, μB": 1.98, "relaxation volume, Å³": -5.2, "atoms around the guest (x y z from it, Å)": "Pt -1.47 1.47 -1.46; Pt 1.52 -1.52 -1.43; Pt -1.43 -1.52 1.52; Pt 1.52 1.43 1.52; Al 0.04 -0.04 -2.92; Al -2.92 -0.04 0.04; Al 0.04 2.92 0.04; Al 0.06 -3.00 0.06; Al 0.06 -0.06 3.00; Al 3.00 -0.06 0.06"}, "the highest saddle, in r²SCAN": {"on a hop in which": "an atom of Al moves 2.92 Å", "that atom's nearest atoms' distances, Å": {"Pt": [2.41, 2.42, 3.06, 3.13], "V": [2.9], "Al": [2.9, 2.92, 2.93]}, "guest's nearest atoms' distances, Å": {"Pt": [2.55, 2.55, 2.57, 2.6], "Al": [2.9, 2.94, 2.94, 2.94, 2.97, 2.99]}, "guest's Bader charge, e": 1.13, "guest's Bader volume, Å³": 11.7, "guest's moment, μB": 2.07, "relaxation volume, Å³": -2.3, "atoms around the guest (x y z from it, Å)": "Pt -1.54 1.38 -1.49; Pt 1.46 1.51 1.45; Pt 1.48 -1.46 -1.51; Pt -1.40 -1.49 1.61; Al -2.42 -1.48 -0.58; Al 0.02 -2.94 0.01; Al -0.06 2.94 -0.03; Al 2.94 0.03 -0.02; Al 0.02 0.06 2.97; Al -0.03 -0.02 -2.99"}, "path": {"about": "Energies here are r²SCAN's with the quicker settings, over form A, which is the lowest with the final ones. These hops can be repeated without end, and each round advances the guest by 2.09 Å along [1 -1 0] on average.", "forms": {"A": {"energy, eV": 0.0, "form": "The guest is on a site of Al, 0.1 Å from its centre. Empty site: Al (5.0 Å from the guest)."}, "B": {"energy, eV": 0.05, "form": "The guest is on a site of Al, 0.03 Å from its centre. Empty site: Al (4.2 Å from the guest)."}, "C": {"energy, eV": 0.13, "form": "The guest is on a site of Al, 0.07 Å from its centre. Empty site: Al (2.9 Å from the guest)."}, "D": {"energy, eV": 0.37, "form": "The guest lies off the sites, 2.33 Å from the nearest. Empty sites: Al (2.3 Å from the guest), Al (2.3 Å from the guest)."}}, "hops": [{"from": "B", "to": "C", "in which": "an atom of Al moves 2.92 Å", "top, eV": 1.09}, {"from": "C", "to": "D", "in which": "the guest moves 2.29 Å", "top, eV": 1.01}, {"from": "D", "to": "C", "in which": "the guest moves 2.29 Å", "top, eV": 1.01}, {"from": "C", "to": "B", "in which": "an atom of Al moves 2.92 Å", "top, eV": 1.09}]}, "run_times": ["r²SCAN relaxation of the perfect supercell, in our DFT code (96 atoms): 54 s on 16 vCPUs (Intel Xeon).", "r²SCAN single points at the full cutoff, on the fine mesh with a search for lower electronic states, and on the coarse mesh, in our DFT code, 8 runs (95 to 96 atoms): 26 to 36 s each on one H100.", "single points in PBEsol, RPBE, optB86b-vdW, in our DFT code, 4 runs (95 to 96 atoms): 12 to 116 s each on one H100.", "relaxations of a reference crystal or molecule in each functional, in our DFT code, 8 runs (1 to 3 atoms): 5 to 28 s each on 8 vCPUs (AMD EPYC, AMD EPYC 9755).", "a search for forms and paths with the learned potential PET-OMat-S 1.0, which only proposes structures (95 atoms): 965 s on 8 vCPUs (AMD EPYC).", "a stretch of the search for the lowest path, which is many r²SCAN relaxations and elastic bands, in our DFT code (95 atoms): 253 s on one H100.", "a search for single sites' forms with the learned potential PET-OMat-S 1.0, which only proposes structures, 2 runs (95 to 96 atoms): 34 to 190 s each on 4 vCPUs (AMD EPYC, Intel Xeon).", "r²SCAN relaxations of one site, in our DFT code, 2 runs (95 to 96 atoms): 23 to 130 s each on 8 vCPUs (AMD EPYC, AMD EPYC 9755)."]}